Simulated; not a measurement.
{"formula": "NiTi3Sn2(PO4)6", "space_group": "R3", "property": "relaxed structure and formation energy", "method": {"name": "r²SCAN+U (U = 2.4 eV on Ni and 1.4 eV on Ti)", "program": "dft", "known_error": "On oxides and halides with a U in our tests, it missed measured formation enthalpies by 0.03 eV per atom and volumes by 1% on average. Its competing phases and elements may have used any of our builds. Put on one zero, their energies agreed within 0.13 meV per atom in nine of ten, but about one magnetic run in fifty ended in another state."}, "notes": ["The values with spin–orbit coupling rest on a further run, with no atom moved and the spins started along c. All the others leave it out.", "The hull is built from a list of measured and predicted phases of these elements, in the same method. Most of those were relaxed by a learned potential and then loosely by DFT, which in a few left the potential's cell as it was.", "The energies of the metals with a U, and of O₂, F₂ and Cl₂, each have a shift that is fitted to measured formation enthalpies.", "A label such as Ti1 counts that element's sites, in the structure's order.", "The formation energy is relative to Ni's fitted energy, Ti's fitted energy, grey Sn, black P (measured enthalpies usually start from red P or else from white P, which lies higher) and O₂'s fitted energy.", "Our list of phases has no other structure of this formula, so none was compared.", "The relaxed crystal is itself among the listed phases, one from the Materials Project.", "In our tests on oxides of divalent Mn or Ni, the gap in r²SCAN with a U was mostly too narrow, by up to 1.8 eV.", "r²SCAN+U can choose the wrong magnetic order, or give one to a crystal that really has none."], "caution": "Some of these results are doubtful; see the notes after them.", "values": {"formation_energy_eV_per_atom": -2.56, "energy_above_hull_meV_per_atom": 4, "band_gap_eV": 3.06, "gap_is_direct": true, "least_direct_gap_eV": 3.06, "density_g_per_cm3": 3.59, "volume_Å3_per_atom": 12.96, "magnetic_order": "ferromagnetic", "kind_of_order_is_decided_in_this_method": false, "net_moment_μB_per_formula_unit": 2.0, "formation_energy_with_spin_orbit_eV_per_atom": -2.558, "band_gap_with_spin_orbit_eV": 3.05, "dimensions_of_bonding": 3, "is_polar": true, "nearest_neighbours_Å": {"P–O": 1.5, "Ti–O": 1.84, "Ni–O": 1.99, "Sn–O": 2.18}, "neighbours": {"Ni": "6 O (3 at 1.99 and 3 at 2.18 Å) [NiO₆ octahedron, angles 76 to 97°]", "Ti1": "6 O (3 at 1.84 and 3 at 2.13 Å) [TiO₆ octahedron, uneven bonds, angles 74 to 101°]", "Ti2 and Ti3": "6 O at 1.90 to 1.99 Å [TiO₆ octahedron]", "Sn1": "3 O at 2.25 Å [SnO₃, with angles of 69°]", "Sn2": "3 O at 2.18 Å [distorted SnO₃ trigonal pyramid]", "P1 and P2": "4 O at 1.50 to 1.57 Å", "O1, O2, O5, O6 and O7": "1 P at 1.52 to 1.57 Å and 1 Ti at 1.84 to 1.99 Å (P–O–Ti 146 to 156°)", "O3": "1 P at 1.56 Å, 1 Ti at 2.13 Å and 1 Sn at 2.25 Å", "O4": "1 P at 1.50 Å and 1 Ni at 1.99 Å (P–O–Ni 132°)", "O8": "1 P at 1.55 Å, 1 Sn at 2.18 Å and 1 Ni at 2.18 Å"}, "shortest_distances_of_other_pairs_Å": {"Ni–Sn": 3.05, "Ti–Sn": 3.24}, "lowest_mixture_of_other_formulas": [{"formula": "Ti4Sn(PO4)6", "space_group": "R-3", "share_of_atoms": 0.729, "formation_energy_eV_per_atom": -2.755, "structure_is_by_analogy": true}, {"formula": "SnPO4", "space_group": "P2_1/c", "share_of_atoms": 0.208, "formation_energy_eV_per_atom": -2.233, "structure_is_by_analogy": true}, {"formula": "Ni3(PO4)2", "space_group": "P2_1/c", "share_of_atoms": 0.045, "formation_energy_eV_per_atom": -1.996, "structure_is_from": "the Materials Project"}, {"formula": "Ni", "share_of_atoms": 0.017}], "energy_above_that_mixture_meV_per_atom": 4}, "structure": {"cell": {"a": 8.331, "c": 23.293}, "sites": [["Ni", "3a", 0, 0, 0.0078], ["Ti", "3a", 0, 0, 0.1949], ["Ti", "3a", 0, 0, 0.4967], ["Ti", "3a", 0, 0, 0.7035], ["Sn", "3a", 0, 0, 0.3338], ["Sn", "3a", 0, 0, 0.877], ["P", "9b", 0.0036, 0.29, 0.0984], ["P", "9b", 0.0523, 0.6715, 0.2675], ["O", "9b", -0.006, 0.8069, 0.5449], ["O", "9b", 0.0644, 0.213, 0.7492], ["O", "9b", -0.0112, 0.8181, 0.2607], ["O", "9b", 0.0887, 0.235, 0.051], ["O", "9b", 0.1788, 0.7281, 0.3195], ["O", "9b", 0.1619, 0.4619, 0.8211], ["O", "9b", 0.1345, 0.4921, 0.1155], ["O", "9b", 0.1883, 0.733, 0.6088]], "relaxed_in": "r²SCAN+U (U = 2.4 eV on Ni and 1.4 eV on Ti)", "before_relaxation": {"source": "a calculated one from the Materials Project", "space_group": "R3", "cell": {"a": 8.618, "c": 22.603}, "sites": [["Ni", "3a", 0, 0, 0], ["Ti", "3a", 0, 0, 0.1977], ["Ti", "3a", 0, 0, 0.4977], ["Ti", "3a", 0, 0, 0.7053], ["Sn", "3a", 0, 0, 0.3463], ["Sn", "3a", 0, 0, 0.8638], ["P", "9b", 0.0021, 0.2897, 0.0975], ["P", "9b", 0.0489, 0.67, 0.2668], ["O", "9b", 0.0093, 0.819, 0.5439], ["O", "9b", 0.0274, 0.1918, 0.7591], ["O", "9b", 0.0302, 0.8407, 0.2615], ["O", "9b", 0.0402, 0.2185, 0.0421], ["O", "9b", 0.1573, 0.6899, 0.3231], ["O", "9b", 0.16, 0.4684, 0.8211], ["O", "9b", 0.1627, 0.481, 0.1089], ["O", "9b", 0.1663, 0.695, 0.6025]]}}, "notes_on_the_results": {"notes": ["DFT reaches this structure both by itself and after a learned potential has taken the relaxation's first steps. No distortion of lower symmetry was looked for, except any that an order of spins or orbitals brings, so the crystal may be unstable against one.", "The crystal's relaxation moved far from the starting structure.", "Through its 6 O, Ni shares a face with 1 Sn, and corners with 6 P. Through its 6 O, Ti1 shares a face with 1 Sn, and corners with 6 P. Through their 6 O, Ti2 and Ti3 each share corners with 6 P. Through its 3 O, Sn1 shares a face with 1 Ti, and corners with 3 P. Through its 3 O, Sn2 shares a face with 1 Ni, and corners with 3 P. Through its 4 O, P1 shares corners with 1 Ni and 3 Ti. Through its 4 O, P2 shares corners with 1 Ni, 3 Ti and 2 Sn.", "The lowest calculated mixture of competing phases rests on the fitted energy of Ni, with which that metal's compounds are usually off by 0.1 eV for each of its atoms, and seldom by over 0.3. Alloys and other metal-rich compounds of Ni are left out in r²SCAN+U, and one of them might lower the mixture.", "The magnetic order is undecided, since the lowest states are too close to rank with confidence. The spins lie 8.3 Å or more apart and hardly couple, so they would be paramagnetic at all but the lowest temperatures.", "Occupations of the d shells' natural orbitals, out of 1 for each spin, with U = 2.4 eV on Ni and 1.4 eV on Ti: Ni, majority 1.00 × 3, 0.99 × 2 and minority 1.00 × 3, 0.11 × 2; Ti1, 0.27 × 2, 0.17 × 2, 0.15 in both spins; Ti2, 0.27 × 2, 0.17, 0.16 × 2 in both spins; Ti3, 0.27 × 2, 0.17, 0.16 × 2 in both spins.", "The band gap is direct, at a point near k = (0, 0.33, 0.87). Both edges of the gap belong to the majority spin. The conduction bands are as low at the zone-boundary point k = (0, 0.5, 1), to within 0.01 eV. Here k is in the reciprocal axes of the conventional cell."]}, "run_times": {"relaxation_and_ground_state": ["The learned potential PET-OMat, first guess at the structure, which DFT may not use (36 atoms): 12 s on 4 vCPUs (Intel Xeon).", "r²SCAN+U single point, 10 runs (spin-polarised): from 13 s (36 atoms, 25 k-points, light settings) to 3.8 min (72 atoms, 64 k-points) on 16 vCPUs (AMD EPYC), summing to 8.6 min.", "r²SCAN+U single point (36 atoms, 25 k-points, light settings): 23 s on 4 vCPUs (AMD EPYC).", "r²SCAN+U relaxation, 2 runs (36 atoms, spin-polarised): 32 s (16 k-points, 9 steps) and 50 s (25 k-points, 8 steps) on 16 vCPUs (AMD EPYC).", "r²SCAN+U single point with band energies, 3 runs (36 atoms, spin-polarised): from 31 s (16 k-points, bands at 15 k-points) to 79 s (128 k-points, bands at 45 k-points) on 16 vCPUs (AMD EPYC), summing to 3.1 min.", "r²SCAN+U+SOC single point with band energies (36 atoms, 16 k-points, bands at 15 k-points): 4.7 min on 16 vCPUs (AMD EPYC).", "Together these used 4.8 vCPU-hours."]}}